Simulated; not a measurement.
{"formula": "PdV2Te6", "space_group": "C2/m", "property": "electric field gradients and quadrupole couplings", "method": {"name": "r²SCAN+rVV10", "program": "our DFT code", "known_error": "In our tests on 74 crystals, none a known magnet or with a U, 83 quadrupole couplings lay typically 10% from the measured ones, but small ones can be far off, and in four salts with nearly degenerate d orbitals Fe's Mössbauer splittings were mostly 1.6 to 3 times too large."}, "notes": ["The gradients are for atoms at rest. Vzz is the tensor's principal value of largest size. A coupling is the size of eQVzz/h, for the isotope's tabulated quadrupole moment Q (Stone, IAEA, INDC(NDS)-0833, 2021). A site's number counts its element's sites in the structure's order.", "Spin–orbit coupling is left out, which can move the gradients at and beside Te. In our tests it moved some heavy elements' by next to nothing, and Bi's in Bi₂Se₃ by over half.", "The gradient at Pd is what is left of large parts that cancel. In our repeats of gradients over 0.3 × 10²¹ V/m² that passed our other checks, our DFT code's and VASP's sizes differed by over a quarter at 3 of 36 sites of Pd and 12 of 55 of Pt.", "The gradients are those of the magnetic state, whose order, uneven filling of the orbitals or slight distortion can give a site a gradient or an asymmetry that the structure's symmetry forbids. Where it makes a site's atoms differ, the largest is given. An NQR line leaves out the hyperfine field of that order, which would split it."], "caution": "Some of these results are doubtful; see the notes after them.", "structure": {"cell": {"a": 13.489, "b": 3.439, "c": 11.024, "beta": 116.4}, "sites": [["Pd", "2a", 0, 0, 0], ["V", "4i", 0.3272, 0, 0.7111], ["Te", "4i", 0.0036, 0, 0.2404], ["Te", "4i", 0.2156, 0, 0.1275], ["Te", "4i", 0.3354, 0, 0.4568]], "relaxed_in": "r²SCAN+rVV10", "starting_structure": "a guess, made by putting other elements into a structure that a learned potential had relaxed, and scaling its cell"}, "values": {"sites": {"Pd": {"Vzz_1e21_V_per_m2": 2.85, "asymmetry": 0.81, "isotope": "105Pd", "quadrupole_coupling_size_MHz": 45.4, "highest_NQR_line_MHz": 12.4}, "V": {"Vzz_1e21_V_per_m2": -2.14, "asymmetry": 0.54, "Vzz_axis": "at 40° to its shortest bond (to Te)", "isotope": "51V", "quadrupole_coupling_size_MHz": 2.7, "highest_NQR_line_MHz": 0.56}, "Te1": {"Vzz_1e21_V_per_m2": -25.1, "asymmetry": 0.11}, "Te2": {"Vzz_1e21_V_per_m2": -13.6, "asymmetry": 0.66}, "Te3": {"Vzz_1e21_V_per_m2": -15.6, "asymmetry": 0.11}}}, "ground_state": {"method": "r²SCAN+rVV10", "program": "our DFT code", "energy_above_hull_meV_per_atom": 156, "magnetic_order": "antiferromagnetic"}, "notes_on_the_results": {"notes": ["By Löwdin's projections, V's d orbitals hold 4.00 electrons, and dxy + dx²−y² − (dxz + dyz)/2 − dz² is −0.09, with z along the axis of Vzz. These counts move charge from anions to cations, so they compare only between sites with like neighbours, and to about 0.03 electron. A positive imbalance makes Vzz more positive, but uneven p orbitals, which aren't counted, often outweigh it.", "At Pd, Te1, Te2 and Te3, a coarser mesh of k-points may change the gradient by up to a quarter, or by 0.04 × 10²¹ V/m² where it is small.", "Where the asymmetry is near 1, Vzz's sign and axis say little.", "The remaining notes are on the crystal's structure and ground state.", "DFT often gives a metal weak moments that the real one lacks, so this one's may not be real."]}, "run_times": {"this_property": ["Our DFT code, r²SCAN+rVV10 single point with electric field gradients, 2 runs (9 atoms, spin-polarised): 6.2 min (1,800 k-points) and 7.4 min (900 k-points) on 16 vCPUs.", "Our DFT code, r²SCAN+rVV10 single point (9 atoms, 432 k-points, spin-polarised): 95 s on 16 vCPUs (AMD EPYC).", "Together these used 4.1 vCPU-hours."]}}